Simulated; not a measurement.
{"formula": "Ba4NpHf3O12", "space_group": "Im-3m", "property": "band gap", "method": {"name": "HSE06, without phonons or spin–orbit coupling", "program": "dft", "known_error": "We have no test on such magnets, and in our tests on four magnetic dioxides of actinides HSE06 missed the measured gap by 0.3 eV on average."}, "notes": ["Spin–orbit coupling, which is left out, splits a partly filled f shell, and may change this gap markedly.", "The remaining notes are on the crystal's structure and ground state.", "A partly filled 5f shell has several states in r²SCAN, and a calculation can end in one that is up to 0.1 eV per atom above the lowest, with another gap and another ranking of the magnetic orders.", "The ground state's moments on neptunium are the spins alone, without the orbital moments that spin–orbit coupling brings. The real moments on neptunium, and their order, may be quite different, or they may vanish.", "r²SCAN puts the filled 5f levels of neptunium too high and the empty ones too low, so the real gap may be much wider than r²SCAN's, as it was by 1.5 to 2 eV in our tests of three dioxides.", "r²SCAN can choose the wrong magnetic order, or give one to a crystal that really has none."], "caution": "Some of these results are doubtful; see the notes after them.", "structure": {"cell": {"a": 8.484}, "sites": [["Ba", "8c", 0.25, 0.25, 0.25], ["Np", "2a", 0, 0, 0], ["Hf", "6b", 0, 0.5, 0.5], ["O", "12d", 0.25, 0, 0.5], ["O", "12e", 0.2588, 0, 0]], "relaxed_in": "r²SCAN", "starting_structure": "a calculated one from the Alexandria database"}, "values": {"band_gap_eV": 3.62, "gap_type": null, "least_direct_gap_eV": null, "band_gap_with_spin_orbit_eV": null}, "ground_state": {"method": "r²SCAN", "program": "dft", "energy_above_hull_meV_per_atom": 32, "band_gap_eV": 1.48, "band_gap_with_spin_orbit_eV": 1.59, "magnetic_order": "antiferromagnetic", "kind_of_order_is_decided_in_this_method": false}, "notes_on_the_results": {"notes": ["Whether the gap is direct is left open, since the calculated cell, of 40 atoms, is nearly 8 copies of a smaller one, whose bands it folds together.", "HSE06's state is the lower of two that were found with the d or f orbitals filled differently, by 2 meV per atom.", "HSE06 with spin–orbit coupling isn't set up here for magnets. The change that the coupling makes in r²SCAN would leave a gap of 3.74 eV, but what it does to this partly filled shell there needn't hold in HSE06.", "The remaining notes are on the crystal's structure and ground state.", "The magnetic order is undecided, since the states that were compared may fill their orbitals differently.", "Against the structure on which the magnetic orders were first compared, the lowest one's relaxation strains the crystal by up to 1.5%.", "The ground state's band edges weren't searched for again with spin–orbit coupling, so its gap with that may be too wide."]}, "run_times": {"this_property": ["HSE06 single point with band energies, 2 runs (40 atoms, 12 k-points, bands at 6 k-points, spin-polarised): 18 to 39 min each on 32 vCPUs (Intel Xeon).", "PBEsol+U single point, 2 runs (40 atoms, 4 k-points, spin-polarised): 62 s to 2.1 min each on 4 vCPUs (Intel Xeon).", "PBEsol+U single point (40 atoms, 4 k-points, spin-polarised): 2.4 min on 16 vCPUs (Intel Xeon).", "PBEsol+U search for the lowest filling of the orbitals (40 atoms, 4 k-points, spin-polarised, light settings): 12 min on 4 vCPUs (Intel Xeon).", "Together these used 32 vCPU-hours."]}}